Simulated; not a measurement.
{"formula": "Nb2V3Fe", "space_group": "P6_3/mmc", "property": "Bader charges", "method": {"name": "r²SCAN, with Bader's analysis of the density", "program": "our DFT code", "known_error": "In our tests on over 100 crystals, our DFT code's and VASP's mean charges of an element differed by 0.01 e in the median, and by about 0.3 e at most, in perchlorates, where our DFT code's match a calculation with all the electrons."}, "notes": ["A Bader charge is not an oxidation state: in a salt it's usually smaller, and in an alloy it also counts how the atoms share the space.", "Our own script averages the atoms' charges, and gives any maximum of the density on a bond between two like atoms of a non-metal or metalloid to those atoms.", "Electrons between the atoms, as in an electride, count as an atom's unless the density has a maximum there.", "The remaining notes are on the crystal's structure and ground state.", "r²SCAN can give a metal moments that are too large, or that the real one lacks, and can choose the wrong order."], "structure": {"cell": {"a": 5.016, "c": 8.055}, "sites": [["Nb", "4f", "1/3", "2/3", 0.0581], ["V", "6h", 0.8318, 0.6636, 0.25], ["Fe", "2a", 0, 0, 0]], "relaxed_in": "r²SCAN", "starting_structure": "a calculated one from the Open Quantum Materials Database"}, "values": {"mean_charges_e": {"Nb": 0.53, "V": 0.08, "Fe": -1.31}, "mean_basin_volumes_Å3": {"Nb": 16.4, "V": 12.9, "Fe": 16.2}}, "ground_state": {"method": "r²SCAN", "program": "our DFT code", "energy_above_hull_meV_per_atom": 0, "magnetic_order": "ferromagnetic"}, "run_times": {"this_property": ["Our DFT code, r²SCAN single point with Bader charges (12 atoms, 600 k-points, spin-polarised): 33 s on 16 vCPUs (AMD EPYC)."]}}